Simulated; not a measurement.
{"formula": "Ba4SrAl6", "space_group": "P-6m2", "property": "relaxed structure and formation energy", "method": {"name": "r²SCAN", "program": "dft", "known_error": "On alloys and other crystals with few anions or none in our tests, it missed measured formation enthalpies by 0.05 eV per atom and volumes by 1.5% on average. Its competing phases and elements may have used one too. Put on one zero, their energies agreed within 0.13 meV per atom in nine of ten, but about one magnetic run in fifty ended in another state."}, "notes": ["A learned potential took the relaxation's first steps, and DFT finished it. No distortion of lower symmetry was looked for, except any that an order of spins or orbitals brings, so the crystal may be unstable against one.", "The hull is built from a list of measured and predicted phases of these elements, in the same method. Most of those were relaxed by a learned potential and then loosely by DFT, which in a few left the potential's cell as it was.", "The states at the Fermi level are averaged over about 0.1 eV.", "A label such as Ba1 counts that element's sites, in the structure's order.", "The formation energy is relative to bcc Ba, fcc Sr (ferromagnetic in r²SCAN, unlike the real metal; the moments lower it by about 8 meV per atom) and fcc Al.", "Our list of phases has no other structure of this formula, so none was compared."], "values": {"formation_energy_eV_per_atom": -0.266, "energy_above_hull_meV_per_atom": 19, "cohesive_energy_eV_per_atom": 3.13, "band_gap_eV": 0.0, "states_at_fermi_level_per_eV_per_atom": 0.77, "unenhanced_sommerfeld_coefficient_mJ_per_K2_per_mol_of_atoms": 1.81, "density_g_per_cm3": 3.78, "volume_Å3_per_atom": 31.88, "magnetic_order": "none", "dimensions_of_bonding": 3, "is_polar": false, "nearest_neighbours_Å": {"Al–Al": 2.71, "Ba–Al": 3.5, "Sr–Al": 3.5}, "neighbours": {"Ba1": "10 Al (3 at 3.50 and 7 at 3.59 Å) and 4 Ba (3 at 3.77 and 1 at 3.84 Å)", "Ba2": "9 Al (3 at 3.70, 3 at 3.76 and 3 at 4.13 Å), 4 Ba (3 at 3.77 and 1 at 4.38 Å) and 3 Sr at 4.13 Å", "Sr": "5 Al (3 at 3.50 and 2 at 3.56 Å) and 6 Ba at 4.13 Å", "Al1": "3 Sr at 3.50 Å and 8 Ba (2 at 3.59 and 6 at 4.13 Å)", "Al2": "3 Al at 2.71 Å, 6 Ba (3 at 3.50 and 3 at 3.76 Å) and 1 Sr at 3.56 Å", "Al3": "6 Al (2 at 2.71, 2 at 2.81 and 2 at 3.25 Å) and 6 Ba (4 at 3.59 and 2 at 3.70 Å) [distorted icosahedron]"}, "lowest_mixture_of_other_formulas": [{"formula": "Ba4Al5", "space_group": "P6_3/mmc", "share_of_atoms": 0.818, "formation_energy_eV_per_atom": -0.292, "structure_is_from": "the Materials Project"}, {"formula": "Sr8Al7", "space_group": "P2_13", "share_of_atoms": 0.114, "formation_energy_eV_per_atom": -0.244, "structure_is_from": "the Materials Project"}, {"formula": "Sr4Al5", "space_group": "P6_3/mmc", "share_of_atoms": 0.068, "formation_energy_eV_per_atom": -0.282, "structure_is_by_analogy": true}], "energy_above_that_mixture_meV_per_atom": 19}, "structure": {"cell": {"a": 6.06, "c": 11.029}, "sites": [["Ba", "2g", 0, 0, 0.3258], ["Ba", "2h", "1/3", "2/3", 0.1985], ["Sr", "1e", "2/3", "1/3", 0], ["Al", "1a", 0, 0, 0], ["Al", "2i", "2/3", "1/3", 0.3232], ["Al", "3k", 0.4876, 0.5124, 0.5]], "relaxed_in": "r²SCAN", "before_relaxation": {"source": "a calculated one from the Open Quantum Materials Database", "space_group": "P-6m2", "cell": {"a": 6.081, "c": 10.984}, "sites": [["Ba", "2g", 0, 0, 0.3261], ["Ba", "2h", "1/3", "2/3", 0.199], ["Sr", "1e", "2/3", "1/3", 0], ["Al", "1a", 0, 0, 0], ["Al", "2i", "2/3", "1/3", 0.3208], ["Al", "3k", 0.4872, 0.5128, 0.5]]}}, "notes_on_the_results": {"notes": ["The relaxed crystal is itself among the listed phases, one from OQMD.", "No lower state came from starting with parallel or opposed spins."]}, "run_times": {"relaxation_and_ground_state": ["The learned potential PET-MAD, first guess at the structure, which DFT may not use (11 atoms): 11 s on 4 vCPUs (Intel Xeon).", "r²SCAN single point, 5 runs (11 atoms): from 13 s (144 k-points, light settings) to 42 s (144 k-points, spin-polarised, light settings) on 4 vCPUs (AMD EPYC), summing to 2.2 min.", "r²SCAN single point, 3 runs (22 atoms, 72 k-points, spin-polarised, light settings): 25 to 52 s each on 16 vCPUs (AMD EPYC), summing to 2.0 min.", "r²SCAN relaxation (11 atoms, 144 k-points, 4 steps): 9 s on 16 vCPUs (AMD EPYC).", "r²SCAN single point with band energies (11 atoms, 196 k-points, bands at 84 k-points): 19 s on 16 vCPUs (AMD EPYC).", "Together these used 49 vCPU-minutes."]}}